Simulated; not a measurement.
{"formula": "Zn2V2O7", "space_group": "P-1", "property": "band gap", "method": {"name": "HSE06, without phonons or spin–orbit coupling, but for the values that name the coupling", "program": "dft", "known_error": "In our tests on 25 oxides of early transition metals to which it gave 2 to 4 eV, HSE06 missed the measured gap, mostly an edge of absorption, by 0.4 eV on average, and was usually too wide."}, "notes": ["Coordinates of k are in the reciprocal axes of the conventional cell."], "values": {"band_gap_eV": 3.67, "gap_type": "indirect", "valence_top_at": "zone-boundary point k = (0.5, 0, −0.5)", "conduction_bottom_at": "zone-boundary point k = (0, 0.5, −0.5)", "least_direct_gap_eV": 3.8, "least_direct_gap_at": "zone-boundary point k = (0.5, 0, −0.5)", "band_gap_with_spin_orbit_eV": 3.67}, "structure": {"cell": {"a": 5.09, "b": 5.434, "c": 10.569, "alpha": 102.1, "beta": 100.43, "gamma": 102.3}, "sites": [["Zn", "2i", 0.0377, 0.2878, 0.0758], ["Zn", "2i", 0.3825, 0.2363, 0.392], ["V", "2i", 0.012, 0.3942, 0.631], ["V", "2i", 0.4277, 0.1791, 0.8567], ["O", "2i", 0.1232, 0.3843, 0.2728], ["O", "2i", 0.206, 0.8994, 0.4276], ["O", "2i", 0.2167, 0.0703, 0.9535], ["O", "2i", 0.2451, 0.4819, 0.5284], ["O", "2i", 0.2629, 0.6189, 0.0471], ["O", "2i", 0.2593, 0.354, 0.7599], ["O", "2i", 0.4796, 0.9266, 0.7567]], "relaxed_in": "r²SCAN", "starting_structure": "a guess, made by putting other elements into another crystal's structure, and relaxing or resizing it with learned potentials"}, "ground_state": {"method": "r²SCAN", "program": "dft", "energy_above_hull_meV_per_atom": 13, "band_gap_eV": 2.43, "magnetic_order": "none"}, "notes_on_the_results": {"notes": ["Spin–orbit coupling doesn't change the gap in r²SCAN on this structure, and so is taken not to change HSE06's.", "The remaining notes are on the crystal's structure and ground state.", "The crystal lies 13 meV per atom above another structure of this formula, one from the Materials Project in space group C2/c."]}, "run_times": {"this_property": ["HSE06 single point with band energies (22 atoms, 50 k-points, bands at 11 k-points): 40 s on 16 vCPUs (AMD EPYC).", "r²SCAN+SOC single point with band energies (22 atoms, 40 k-points, with a search for the band edges over many further k-points): 24 s on 16 vCPUs (AMD EPYC).", "Together these used 17 vCPU-minutes.", "Of these, the runs added for a study of the band edges with spin–orbit coupling (methods run: r²SCAN+SOC) used 6.4 vCPU-minutes.", "A calculation may also rest on runs that weren't added for it."]}}